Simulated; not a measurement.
{"formula": "CaPuO2I", "space_group": "P2_1/m", "property": "refractive index and optical absorption", "method": {"name": "r²SCAN by independent particles, moved to HSE06's gap, without excitons, local fields, phonons or spin–orbit coupling", "program": "dft", "known_error": "We have no test on magnets, and in our tests on 54 other crystals with direct gaps over 1.2 eV, it missed the refractive index measured below the gap by 3% on average."}, "notes": ["Spin–orbit coupling, which is left out, splits a partly filled f shell, and may change the gap and this spectrum markedly.", "The onsets share the error of HSE06's gap. We have no test on such magnets, and in our tests on four magnetic dioxides of actinides HSE06 missed the measured gap by 0.3 eV on average.", "The remaining notes are on the crystal's structure and ground state.", "A partly filled 5f shell has several states in r²SCAN, and a calculation can end in one that is up to 0.1 eV per atom above the lowest, with another gap and another ranking of the magnetic orders.", "r²SCAN puts the filled 5f levels of plutonium too high and the empty ones too low, so the real gap may be much wider than r²SCAN's, as it was by 1.5 to 2 eV in our tests of three dioxides.", "With spin–orbit coupling a gap in r²SCAN is usually too narrow, so it needn't be nearer the real one than the gap without.", "r²SCAN can choose the wrong magnetic order, or give one to a crystal that really has none."], "caution": "Some of these results are doubtful; see the notes after them.", "values": {"refractive_index_at_long_wavelengths": 1.96, "electronic_permittivity": 3.84, "refractive_index_at_589_nm": 2.02, "refractive_index_at_589_nm_by_polarisation": {"at 38° from a": 1.97, "at 24° from c": 2.01, "along b": 2.07}, "birefringence_at_long_wavelengths": 0.065, "birefringence_at_589_nm": 0.104, "abbe_number": 17, "onset_of_direct_absorption_at_1_per_μm_eV": 3.05, "onset_above_band_gap_eV": 0.05, "onset_of_direct_absorption_at_10_per_μm_eV": 3.11, "direct_absorption_at_589_nm_per_μm": 0, "efficiency_of_an_ideal_solar_cell_0.5_μm_thick_by_direct_absorption_percent": 4.1}, "structure": {"cell": {"a": 7.09, "b": 4.236, "c": 7.947, "beta": 104.56}, "sites": [["Ca", "2e", 0.1332, 0.25, 0.4075], ["Pu", "2e", 0.1568, 0.25, 0.9059], ["O", "2e", 0.972, 0.25, 0.1085], ["O", "2e", 0.9917, 0.25, 0.6359], ["I", "2e", 0.5332, 0.25, 0.2631]], "relaxed_in": "r²SCAN", "starting_structure": "a calculated one from the Open Quantum Materials Database"}, "ground_state": {"method": "r²SCAN", "program": "dft", "energy_above_hull_meV_per_atom": 6, "magnetic_order": "antiferromagnetic"}, "notes_on_the_results": {"notes": ["Every transition is moved up by 2.32 eV, which makes the least direct gap 3.00 eV, as in HSE06. That is also its band gap.", "The transition across r²SCAN's least direct gap is forbidden or nearly so: its Kane energy 2|p|²/m is under 0.01 eV. No transition at that point up to 3.0 eV higher has a mean Kane energy of 1 eV.", "Some polarisation reaches 1 per μm at 3.03 eV, and at 3.39 eV all of them do, a spread of 0.36 eV. The first polarisation lies along b and the last at 40° from c, 90° apart.", "Up to 10 eV, the mean ε₂, smoothed by 0.1 eV, has peaks of 1.1 at 3.2 eV, 1.1 at 3.7 eV and 1.2 at 5.4 eV.", "Sunlight (AM1.5G) offers 1.9 mA/cm² above the band gap of 3.00 eV, of which a film 500 nm thick on a mirror, with no reflection at its front, absorbs 1.6. With only the radiative loss of a perfect absorber with that gap, a film's efficiency would be 4.1%. That is as uncertain as the absorption near the edge.", "The shift exceeds the gap that it corrects, so the strength of the absorption near the edge is uncertain. Where that absorption is strong, the index is uncertain too, even at long wavelengths. In a magnet one shift for all transitions is crude, and those within an ion's own shell, which colour many such crystals, are missing. With Pu, spin–orbit coupling could lower the edge by anything from almost nothing to about 1.2 eV, and no value from this spectrum is corrected for that. If p, d or f levels of Pu and I form a band edge, spin–orbit coupling mixes them, which can brighten a weak or forbidden transition, though not one that parity forbids, and can shrink the spread between polarisations. r²SCAN misplaces the f levels of Pu, so the transitions from or to them are unreliable.", "The remaining notes are on the crystal's structure and ground state.", "The ground state's moments on plutonium are the spins alone, without the orbital moments that spin–orbit coupling brings. The real moments on plutonium, and their order, may be quite different, or they may vanish."]}, "run_times": {"this_property": ["HSE06 single point with band energies, 2 runs (20 atoms, 18 k-points, bands at 7 k-points, spin-polarised): 14 to 19 min each on 16 vCPUs (AMD EPYC).", "PBEsol+U single point, 2 runs (20 atoms, 6 k-points, spin-polarised): 18 to 33 s each on 4 vCPUs (AMD EPYC).", "PBEsol+U search for the lowest filling of the orbitals (20 atoms, 6 k-points, spin-polarised, light settings): 2.4 min on 4 vCPUs (AMD EPYC).", "r²SCAN single point with independent-particle optics, 2 runs (20 atoms, 96 k-points, spin-polarised): 80 s (1 k-point for the optics, 98 empty bands) and 31 min (154 empty bands, k·p interpolation between the k-points) on 16 vCPUs (AMD EPYC).", "Together these used 18 vCPU-hours."]}}